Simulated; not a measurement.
{"formula": "FeRu", "space_group": "P4/mmm", "property": "optical response and colour of a metal", "method": {"name": "r²SCAN", "program": "dft", "known_error": "In our tests on 21 metals, its reflectance near 633 nm missed the measured one by 4 percentage points in the median, but by 19 to 28 in copper, TiN and AuAl₂, and in an earlier test by 38 in VN."}, "notes": ["The spectrum is that of independent particles, without local fields or spin–orbit coupling. The free electrons' damping isn't calculated, but taken as 0.1 eV. The transitions between bands are smeared by 0.1 eV, and their lifetimes, which would smooth peaks and dips, are left out.", "A reflectance is a flat surface's at normal incidence, and the colour is that of its mirror reflection in daylight. They and ε are means over polarisations. The film is free-standing and has that mean ε, and the sunlight is AM1.5G. The sphere is far smaller than the wavelength, and a value for a range is a mean over photon energy.", "These are the figures of the magnetic order that is given, and can change much with that order. The plasma energy and colour can be far off if the moments are false. Its magnetic order, with its orbitals, has less symmetry than the structure, and so adds to any difference between polarisations. Domains, or warmth, would average that part out.", "The lowest plasmon is taken as the first energy at which ε₁ rises through zero with an ε₂ under 2, or under 5 if that zero is sharp. The strongest peak of energy loss can lie far higher. Over 8 eV ε₁ often grazes zero, so the plasmon can be many eV wide, and another zero could have counted. Its energy hasn't been tested against measurement.", "The remaining notes are on the crystal's structure and ground state.", "r²SCAN puts the magnetic metals Cr, Fe and Co too low in energy beside many of their compounds, so one that has been made can seem unstable, most of all where that element is among its competing phases.", "r²SCAN can give a metal moments that are too large, or that the real one lacks, and can choose the wrong order."], "caution": "The crystal's structure or ground state is in some doubt; see the notes after the results.", "values": {"unscreened_plasma_energy_of_free_electrons_eV": 4.23, "least_unscreened_plasma_energy_over_polarisations_eV": 2.3, "polarisation_of_plasmon_and_onset": "across c", "lowest_plasmon_eV": 9.25, "interband_onset_eV": null, "reflectance_percent": {"450 nm": 63, "550 nm": 63, "633 nm": 64, "650 nm": 64}, "permittivity_at_633_nm": {"ε1": -3.9, "ε2": 36}, "interband_ε2": {"0.5 eV": 81, "0.75 eV": 63, "1 eV": 55, "1.25 eV": 52, "1.5 eV": 46, "2 eV": 35, "3 eV": 24, "5 eV": 7.5}, "plasmonic_quality_−ε1/ε2_at_633_nm": 0.11, "colour_CIELAB": {"L*": 83, "a*": 1, "b*": 0, "C*": 1}, "sunlight_absorbed_by_an_opaque_piece_percent": 34, "daylight_through_a_10_nm_film_percent": 12, "absorption_of_a_small_sphere_in_water_um2_per_um3": {"400 to 700 nm": 8.9, "700 to 1350 nm": 3.1}, "mean_interband_ε2_from_800_to_2500_nm": 58}, "structure": {"cell": {"a": 2.99, "c": 2.918}, "sites": [["Fe", "1a", 0, 0, 0], ["Ru", "1d", 0.5, 0.5, 0.5]], "relaxed_in": "r²SCAN", "starting_structure": "a calculated one from the Open Quantum Materials Database"}, "ground_state": {"method": "r²SCAN", "program": "dft", "energy_above_hull_meV_per_atom": 48, "magnetic_order": "antiferromagnetic"}, "notes_on_the_results": {"notes": ["The free electrons' plasma energy is 4.23 eV (4.9 across c and 2.3 along c). The plasmon is given for light polarised across c, where the crystal conducts best. That polarisation's ε₁ first rises through zero at 1.51 eV, but with an ε₂ of 36 that is too damped to count as a plasmon. The lowest zero that is sharp, or has little loss, is the plasmon at 9.25 eV.", "For light polarised across c, the ε₂ of the transitions between bands is already over 1 at 0.3 eV, the lowest energy that is looked at, so no onset is given. A clear window, in which it stays under 1 just above the plasmon, is looked for only where the plasmon lies under 5 eV.", "At 633 nm, depending on the polarisation, it reflects 62% across c and 68% along c, a contrast of 6 points.", "The absorption of a small sphere of it in water has no strong, clear peak between 0.5 and 5 eV, but rises to 56 μm² per μm³ by 5 eV. The sphere's plasmon needs ε₁ near −3.5 and a small ε₂.", "From 0.3 eV, the lowest energy that is looked at, to 1.44 eV, ε₁ is negative for one polarisation and positive for another. But to count as hyperbolic it has to be larger in size than ε₂ in both, and no such range is 0.05 eV wide. Within that stretch it comes nearest at 0.48 eV, where ε is −73 + 114i across c and 42 + 65i along c.", "The remaining notes are on the crystal's structure and ground state.", "The crystal's relaxation moved far from the starting structure.", "The crystal's structure is within 0.1 Å of space group Pm-3m.", "The crystal's relaxation began in space group Pmma with 4 atoms in the primitive cell, and ended within 0.03 Å of the higher symmetry of space group P4/mmm.", "A non-collinear magnetic order, of which none was calculated, is likely to be lower.", "The ground state leaves out spin–orbit coupling, which is strong on Ru, and can change or remove the moments, and with them the order and any gap."]}, "run_times": {"this_property": ["r²SCAN single point with independent-particle optics (8 atoms, 864 k-points, 432-point k-mesh for the optics, 140 bands, k·p interpolation between the k-points, spin-polarised): 3.0 min on 4 vCPUs (AMD EPYC)."]}}